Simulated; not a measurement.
{"formula": "CrRuRh2", "space_group": "I4/mmm", "property": "Mössbauer parameters", "of": {"nucleus": "99Ru"}, "method": {"name": "r²SCAN", "program": "dft", "known_error": "In our tests its isomer shifts missed 11 measured ones by 0.06 mm/s on average, of a range of 1.9."}, "notes": ["The parameters are for atoms at rest. Velocities are for the γ ray of 89.4 keV. The coupling is eQVzz, for the excited level's tabulated quadrupole moment Q of +231 mb (Stone, IAEA, INDC(NDS)-0833, 2021).", "The hyperfine field rests on the calculated magnetic order, leaves out its orbital and dipolar parts, which can be as large, and isn't given as a value. In our tests on two oxides, with parallel spins, it was 0.9 and 2.9 times the measured one.", "The isomer shift is against Ru metal, from the density at the nucleus by a straight line that is fitted to the measured shifts of 11 sites. Four of those are complex ions, which we calculated in salts of our own choice. We haven't compared this nucleus's calculated couplings with measured ones.", "The gradients are those of the magnetic state, whose order, uneven filling of the orbitals or slight distortion can give a site a gradient or an asymmetry that the structure's symmetry forbids.", "The remaining notes are on the crystal's structure and ground state.", "r²SCAN puts the magnetic metals Cr, Fe and Co too low in energy beside many of their compounds, so one that has been made can seem unstable, most of all where that element is among its competing phases.", "r²SCAN can give a metal moments that are too large, or that the real one lacks, and can choose the wrong order."], "caution": "The crystal's structure or ground state is in some doubt; see the notes after the results.", "structure": {"cell": {"a": 3.782, "c": 7.594}, "sites": [["Cr", "2a", 0, 0, 0], ["Ru", "2b", 0, 0, 0.5], ["Rh", "4d", 0, 0.5, 0.25]], "relaxed_in": "r²SCAN", "starting_structure": "a calculated one from the Alexandria database"}, "values": {"sites": {"Ru": {"isomer_shift_mm_per_s": -0.01, "quadrupole_coupling_mm_per_s": -0.03, "Vzz_1e21_V_per_m2": -0.44, "asymmetry": 0, "Vzz_axis": "along c", "contact_hyperfine_field_T": null}}}, "ground_state": {"method": "r²SCAN", "program": "dft", "energy_above_hull_meV_per_atom": 43, "magnetic_order": "antiferromagnetic"}, "notes_on_the_results": {"notes": ["At Ru the calculation gives a contact hyperfine field of size 8.5 T.", "By Löwdin's projections, Ru's d orbitals hold 7.18 electrons, and dxy + dx²−y² − (dxz + dyz)/2 − dz² is +0.11, with z along the axis of Vzz. These counts move charge from anions to cations, so they compare only between sites with like neighbours, and to about 0.03 electron. A positive imbalance makes Vzz more positive, but uneven p orbitals, which aren't counted, often outweigh it.", "The remaining notes are on the crystal's structure and ground state.", "The ground state leaves out spin–orbit coupling, which is strong on Ru, and can change or remove the moments, and with them the order and any gap."]}, "run_times": {"this_property": ["r²SCAN single point with electric field gradients, 2 runs (8 atoms, spin-polarised): 28 s (1,690 k-points) and 39 s (3,584 k-points) on 16 vCPUs (Intel Xeon).", "r²SCAN single point (8 atoms, 810 k-points, spin-polarised): 54 s on 4 vCPUs (Intel Xeon).", "Together these used 21 vCPU-minutes."]}}